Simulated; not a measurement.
{"formula": "BaSr4Ti5O15", "space_group": "P4/mmm", "property": "infrared spectrum", "method": {"name": "r²SCAN, from the harmonic vibrations at Γ and the Born charges", "program": "dft", "known_error": "In our tests of r²SCAN on 200 measured infrared and Raman lines of 41 crystals, half of the frequencies were within 1.6% and nine in ten within 7%, soft ones worst, but no intensity was compared with a measurement."}, "notes": ["Only a few kinds of bond are examined in naming a mode's motion, so it may also stretch others.", "The lines are at their harmonic, transverse frequencies, and a negative one is imaginary. Stability away from Γ wasn't calculated. Intensities are areas, averaged over directions and for a mole of the formula as it's written. A relative one has the largest as 100, and is null where symmetry forbids the line. Brackets give the direction of the field that is absorbed. Only the main shares of the kinetic energy are given.", "The remaining notes are on the crystal's structure and ground state.", "The gap in r²SCAN is typically 20 to 30% too narrow, by our tests."], "caution": "Some of these results are doubtful; see the notes after them.", "structure": {"cell": {"a": 3.925, "c": 19.623}, "sites": [["Ba", "1a", 0, 0, 0], ["Sr", "2g", 0, 0, 0.2023], ["Sr", "2g", 0, 0, 0.4007], ["Ti", "1d", 0.5, 0.5, 0.5], ["Ti", "2h", 0.5, 0.5, 0.1033], ["Ti", "2h", 0.5, 0.5, 0.3015], ["O", "1c", 0.5, 0.5, 0], ["O", "2e", 0, 0.5, 0.5], ["O", "2h", 0.5, 0.5, 0.2022], ["O", "2h", 0.5, 0.5, 0.4007], ["O", "4i", 0, 0.5, 0.1046], ["O", "4i", 0, 0.5, 0.3015]], "relaxed_in": "r²SCAN", "starting_structure": "a calculated one from the Materials Project"}, "values": {"infrared_active_lines": 25, "strongest_line_cm-1": null, "as_calculated_for_the_unstable_structure": {"strongest_line_cm-1": null, "its_intensity_km_per_mol": null, "total_intensity_km_per_mol": 53658, "highest_polar_longitudinal_frequency_cm-1": 779, "lines": [{"frequency_cm-1": -126, "symmetry": "A2u (∥ c)", "relative_intensity": 50, "raman_active": false, "kinetic_energy": "O 61%, Ti 36%", "motion": "stretches Ti–O"}, {"frequency_cm-1": -121, "symmetry": "Eu (⊥ c)", "relative_intensity": 100, "raman_active": false, "kinetic_energy": "O 62%, Ti 35%", "motion": "stretches Ti–O"}, {"frequency_cm-1": -93, "symmetry": "Eg", "relative_intensity": null, "raman_active": true, "kinetic_energy": "Ti 57%, O 35%", "motion": "stretches Ti–O"}, {"frequency_cm-1": -79, "symmetry": "Eu (⊥ c)", "relative_intensity": 0, "raman_active": false, "kinetic_energy": "Ti 64%, O 25%", "motion": "stretches Ti–O"}, {"frequency_cm-1": -35, "symmetry": "Eg", "relative_intensity": null, "raman_active": true, "kinetic_energy": "Ti 76%", "motion": "stretches Ti–O"}, {"frequency_cm-1": 30, "symmetry": "Eu (⊥ c)", "relative_intensity": 0, "raman_active": false, "kinetic_energy": "Ti 82%", "motion": "stretches Ti–O"}, {"frequency_cm-1": 83, "symmetry": "Eu (⊥ c)", "relative_intensity": 0, "raman_active": false, "kinetic_energy": "O 42%, Ba 31%, Sr 26%"}, {"frequency_cm-1": 86, "symmetry": "Eg", "relative_intensity": null, "raman_active": true, "kinetic_energy": "Sr 54%, O 42%"}, {"frequency_cm-1": 109, "symmetry": "Eg", "relative_intensity": null, "raman_active": true, "kinetic_energy": "Sr 92%"}, {"frequency_cm-1": 111, "symmetry": "A2u (∥ c)", "relative_intensity": 0, "raman_active": false, "kinetic_energy": "Sr 41%, Ba 40%"}, {"frequency_cm-1": 113, "symmetry": "Eu (⊥ c)", "relative_intensity": 0, "raman_active": false, "kinetic_energy": "Sr 66%, Ba 23%"}, {"frequency_cm-1": 116, "symmetry": "A1g", "relative_intensity": null, "raman_active": true, "kinetic_energy": "Sr 78%"}, {"frequency_cm-1": 156, "symmetry": "Eu (⊥ c)", "relative_intensity": 0, "raman_active": false, "kinetic_energy": "Sr 44%, Ti 40%, O 16%"}, {"frequency_cm-1": 156, "symmetry": "Eg", "relative_intensity": null, "raman_active": true, "kinetic_energy": "Ti 37%, Sr 34%, O 29%"}, {"frequency_cm-1": 159, "symmetry": "A2u (∥ c)", "relative_intensity": 0, "raman_active": false, "kinetic_energy": "Sr 65%, Ba 31%"}, {"frequency_cm-1": 161, "symmetry": "A2u (∥ c)", "relative_intensity": 0, "raman_active": false, "kinetic_energy": "Sr 45%, Ti 38%"}, {"frequency_cm-1": 163, "symmetry": "A1g", "relative_intensity": null, "raman_active": true, "kinetic_energy": "Sr 98%"}, {"frequency_cm-1": 165, "symmetry": "Eu (⊥ c)", "relative_intensity": 0, "raman_active": false, "kinetic_energy": "O 58%, Ti 24%"}, {"frequency_cm-1": 179, "symmetry": "Eu (⊥ c)", "relative_intensity": 0, "raman_active": false, "kinetic_energy": "O 57%, Ti 22%, Ba 19%"}, {"frequency_cm-1": 182, "symmetry": "Eg", "relative_intensity": null, "raman_active": true, "kinetic_energy": "O 77%, Ti 20%"}, {"frequency_cm-1": 203, "symmetry": "A1g", "relative_intensity": null, "raman_active": true, "kinetic_energy": "Ti 51%, O 29%, Sr 20%"}, {"frequency_cm-1": 216, "symmetry": "A2u (∥ c)", "relative_intensity": 0, "raman_active": false, "kinetic_energy": "Ti 51%, O 32%"}, {"frequency_cm-1": 254, "symmetry": "Eu (⊥ c)", "relative_intensity": 0, "raman_active": false, "kinetic_energy": "O 100%"}, {"frequency_cm-1": 258, "symmetry": "B2u", "relative_intensity": null, "raman_active": false, "kinetic_energy": "O 100%"}, {"frequency_cm-1": 268, "symmetry": "A1g", "relative_intensity": null, "raman_active": true, "kinetic_energy": "O 50%, Ti 49%"}, {"frequency_cm-1": 272, "symmetry": "B1g", "relative_intensity": null, "raman_active": true, "kinetic_energy": "O 100%"}, {"frequency_cm-1": 273, "symmetry": "A2u (∥ c)", "relative_intensity": 0, "raman_active": false, "kinetic_energy": "O 54%, Ti 44%"}, {"frequency_cm-1": 273, "symmetry": "Eg", "relative_intensity": null, "raman_active": true, "kinetic_energy": "O 100%"}, {"frequency_cm-1": 280, "symmetry": "B2u", "relative_intensity": null, "raman_active": false, "kinetic_energy": "O 100%"}, {"frequency_cm-1": 287, "symmetry": "Eu (⊥ c)", "relative_intensity": 0, "raman_active": false, "kinetic_energy": "O 100%"}, {"frequency_cm-1": 292, "symmetry": "B2u", "relative_intensity": null, "raman_active": false, "kinetic_energy": "O 100%"}, {"frequency_cm-1": 304, "symmetry": "B1g", "relative_intensity": null, "raman_active": true, "kinetic_energy": "O 100%"}, {"frequency_cm-1": 315, "symmetry": "Eg", "relative_intensity": null, "raman_active": true, "kinetic_energy": "O 100%"}, {"frequency_cm-1": 336, "symmetry": "Eu (⊥ c)", "relative_intensity": 0, "raman_active": false, "kinetic_energy": "O 100%"}, {"frequency_cm-1": 487, "symmetry": "Eg", "relative_intensity": null, "raman_active": true, "kinetic_energy": "O 99%", "motion": "stretches Ti–O"}, {"frequency_cm-1": 488, "symmetry": "A2u (∥ c)", "relative_intensity": 0, "raman_active": false, "kinetic_energy": "O 79%, Ti 21%"}, {"frequency_cm-1": 489, "symmetry": "A1g", "relative_intensity": null, "raman_active": true, "kinetic_energy": "O 74%, Ti 26%"}, {"frequency_cm-1": 492, "symmetry": "Eu (⊥ c)", "relative_intensity": 0, "raman_active": false, "kinetic_energy": "O 99%", "motion": "stretches Ti–O"}, {"frequency_cm-1": 507, "symmetry": "Eu (⊥ c)", "relative_intensity": 1, "raman_active": false, "kinetic_energy": "O 99%", "motion": "stretches Ti–O"}, {"frequency_cm-1": 510, "symmetry": "A2u (∥ c)", "relative_intensity": 4, "raman_active": false, "kinetic_energy": "O 93%", "motion": "stretches Ti–O"}, {"frequency_cm-1": 515, "symmetry": "Eg", "relative_intensity": null, "raman_active": true, "kinetic_energy": "O 99%", "motion": "stretches Ti–O"}, {"frequency_cm-1": 524, "symmetry": "Eu (⊥ c)", "relative_intensity": 11, "raman_active": false, "kinetic_energy": "O 99%", "motion": "stretches Ti–O"}, {"frequency_cm-1": 532, "symmetry": "A1g", "relative_intensity": null, "raman_active": true, "kinetic_energy": "O 52%, Ti 48%"}, {"frequency_cm-1": 540, "symmetry": "A2u (∥ c)", "relative_intensity": 0, "raman_active": false, "kinetic_energy": "Ti 52%, O 48%"}, {"frequency_cm-1": 678, "symmetry": "A2u (∥ c)", "relative_intensity": 2, "raman_active": false, "kinetic_energy": "O 89%", "motion": "stretches Ti–O"}, {"frequency_cm-1": 766, "symmetry": "A1g", "relative_intensity": null, "raman_active": true, "kinetic_energy": "O 96%", "motion": "stretches Ti–O"}, {"frequency_cm-1": 772, "symmetry": "A2u (∥ c)", "relative_intensity": 0, "raman_active": false, "kinetic_energy": "O 89%", "motion": "stretches Ti–O"}, {"frequency_cm-1": 777, "symmetry": "A1g", "relative_intensity": null, "raman_active": true, "kinetic_energy": "O 83%, Ti 15%", "motion": "stretches Ti–O"}]}}, "ground_state": {"method": "r²SCAN", "program": "dft", "energy_above_hull_meV_per_atom": 3, "magnetic_order": "none"}, "notes_on_the_results": {"notes": ["By symmetry, the optical modes are 8A1g + 2B1g + 10Eg, seen in Raman spectra alone; 11A2u + 14Eu, seen in infrared spectra alone; and 3B2u, seen in neither.", "The mode at 121i cm⁻¹ would give the strongest line if its frequency were real. No line or strength counts as a value, since the structure is unstable.", "The Born charges, as means over directions and each element's atoms, are 2.74 for Ba, 2.52 for Sr, 7.15 for Ti and −3.24 for O. A line's dipole needn't follow from the mean Born charges, since their principal values run from −5.82 to −1.97 for O.", "An imaginary frequency means that in r²SCAN the crystal would distort along that vibration. Moving the atoms along the vibration at 126i cm⁻¹ would lower the space group to P4mm."]}, "run_times": {"this_property": ["r²SCAN DFPT Γ-point phonons, permittivity and Born charges with their ground state (25 atoms, 50 k-points, further k-points of its own for the field's response): 89 s on 16 vCPUs (AMD EPYC)."]}}